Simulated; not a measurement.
{"title": "ClF₃ breaking its Cl–F bond, on bare Ge(111), with adatoms and rest atoms (2×2)", "sort": "an etchant's dissociation", "process": "chemical etching, by neutral molecules or atoms in a vacuum, with no ions, light or solvent", "equation": "the surface + ClF₃(g) → ClF (near the surface, with no covalent bond to it) + 2 F (each on 1 Ge)", "notation": "A star marks an atom that is bound to the rest of the solid, a dot a dangling bond, and (g) one molecule or atom in the gas.", "surface": "bare Ge(111), with adatoms and rest atoms (2×2).", "molecules": ["ClF₃, chlorine trifluoride"], "series": [{"series": "A molecule breaks one of its bonds on a bare surface (the surface: bare Ge(111), with adatoms and rest atoms (2×2))", "what_changes": "the etchant", "here": "ClF₃"}, {"series": "A molecule breaks one of its bonds on a bare surface (the etchant: ClF₃)", "what_changes": "the surface and its site", "here": "bare Ge(111), with adatoms and rest atoms (2×2)"}], "method": {"slab": "The slab was cut from the bulk crystal, with 3 bilayers, adatoms on T4 sites and an H-capped back. The lowest bilayer and its H are held. For this record DFT relaxed all but the 36 held atoms of the slab's 87 (Ge₇₅H₁₂), in a periodic cell of 13.86 by 13.86 Å at 120° (1.66 nm²) that is 27.5 Å high. The cell's sides and the held atoms' places were set beforehand, with our DFT code, another plane-wave PAW code.", "dft": "Plane-wave PAW DFT in VASP 6.6.1, with a cutoff of 500 eV, a 2×2 mesh of k-points shifted from Γ by 0.5 and 0.5 of a step, Gaussian smearing of 0.01 eV and a dipole correction. Each gas is one molecule in a box, at the same cutoff. The PAW datasets are VASP's Cl_h, F_GW_new, Ge_GW, Ge_d and H_GW, whose projectors are applied in real space on slabs. Of an element's two, the one with the d shell as valence is for its atoms in the bonds that the search named, those that leave, those bound to N, O or F before the step, and a gas's. Structures were converged on r²SCAN+rVV10's own forces, to 0.045 eV/Å unless a doubt says otherwise, by our optimiser, in which a learned potential only chooses the next point. Each energy is then a single point from a fresh start, with its total moment held at a whole number. Where a closed shell on a slab had orbitals that polarise easily, or a narrow gap, a start with opposed moments was tried too, and a triplet if that won, if the gap was narrow or, in r²SCAN+rVV10, if one atom had filled and empty levels close together. A molecule with a small gap was tried at other total moments. Other methods began from r²SCAN+rVV10's moments, and on a slab kept an open shell's total. The lowest state is given, and that search can miss a lower one. The values in HSE06-D3(BJ), rev-vdW-DF2 and RPBE are such single points on r²SCAN+rVV10's structures, and not those methods' own minima or saddles. RPBE has no dispersion term, so can put a state that dispersion binds, as it does a large adsorbed molecule, far too high. Short launches in RPBE start each run, seed its spins, and print the charges of r²SCAN+rVV10's orbitals, which they then hold still. Their energies and forces, of which VASP can warn, aren't used. HSE06's exact exchange is on VASP's coarser grid (PRECFOCK = Fast), which by an estimate puts about 1% of such cases off by 0.02 to 0.05 eV, or over 10% of a small value.", "search": "Paths were searched with the potential PET-MAD (PET-MAD-S 1.6, learned from r²SCAN without spin), with D3(BJ) added. From 8 choices of reacting atoms it relaxed 80 poses with the bonds half made, tried to climb from 14 of them to saddles, and drove the bonds from 10 other starts, and found 10 paths, repeats included. The choices were of these sorts: with only F drawn to Ge; with F drawn to Ge and Cl to Ge. One of the lowest paths was then tried in DFT. A lower path, or another reaction altogether, may exist. Any barrier between the gas and the path's start wasn't searched for in DFT. Beside those counts, a second search from 35 new starts, with another learned potential, offered DFT no further path. The lowest product was sought from poses of the whole gas, and then by 172 relaxations in another learned potential, with the fragments set down at random sites or as in like cases' products. DFT relaxed 3 of the forms that those searches gave. The times that are listed leave out those searches' runs on the potentials.", "zero_point_terms": "They are harmonic, from the vibrations of 8 atoms at and around the reacting bonds, with all the others held. DFT's are from central differences of 0.03 Å, which soften the turning of an X–H, so that a free H₂'s or HF's reads up to about 200i cm⁻¹. "}, "known_errors": ["This sort of step hasn't been checked against measurements. Where 17 saddles from the same search were set against experiments, mostly for small molecules on silicon and metals, r²SCAN+rVV10's energy from the gas was off by 0.38 eV on average (70% of their mean size), and too low in 16. These checks, and any counts of repeated searches, are from calculations in our DFT code, another code. The quickest 26 of 28 steps that were searched afresh in both codes had the same sort of outcome, though in one a search found only a part of the path. Their r²SCAN+rVV10 barriers and other energies differed by a mean 0.018 eV (under 2%), and by at most 0.05 eV but for two reaction energies (0.13 and 0.28 eV), whose searches probably found different products. The other 2 weren't compared.", "In a random 44 steps with a whole barrier, a harder search from another seed moved that by a mean 0.04 eV (3%), and lowered no highest saddle by over 0.05 eV, but in two it found only a barrier 0.3 or 0.5 eV (5 or 48%) higher. Of eight with a partial or stray path, it lowered one by 1.05 eV (75% of those barriers' mean). Of 11 with no barrier, it gave a saddle in one. ", "Energies are electronic ones, extrapolated to no smearing, with no zero-point, thermal or entropy terms and no spin–orbit coupling. They hold for this slab and coverage, and the slab's size wasn't varied for this case."], "doubts": ["Some of these results are doubtful; see the notes after them."], "reacting_bonds": {"mechanism_searched": "One Cl–F bond parts. The halves were drawn towards open atoms of the surface, but are free to end anywhere, or to part further.", "site_and_mechanism": "with only F drawn to Ge", "bonds_to_break": ["F90–Cl88"], "pairs_that_the_search_drew_together": ["Ge63–F90"]}, "outcome": "No barrier was found along this path. DFT followed it downhill to the reacted state. It starts 0.26 eV below the reactants apart, with the gas's nearest atom 3.4 Å from one of the surface's. The lowest product found with no other bond of the gas parted is ClF₂ (on 1 Ge) + F (on 1 Ge).", "values": [{"quantity": "barrier from the path's start to its end", "definition": "No saddle was found, in r²SCAN+rVV10. The other methods didn't test that.", "eV": {"r²SCAN+rVV10": 0.0}}, {"quantity": "reaction energy", "definition": "The energy of the path's end less that of the reactants apart. It's negative where the step releases energy. The product is the minimum in which this path ends, and may not be the lowest.", "eV": {"r²SCAN+rVV10": -5.75, "HSE06-D3(BJ)": -5.85, "rev-vdW-DF2": -5.24, "RPBE": -4.91}, "agreement": "The slab's 3 methods with dispersion agree on the sign, and span 0.61 eV, or 11% of r²SCAN+rVV10's value. RPBE, without dispersion, has the same sign as r²SCAN+rVV10.", "zero_point_term_to_add_eV": {"r²SCAN+rVV10": 0.0}}, {"quantity": "reaction energy to the lowest product found, with no further reaction", "definition": "The energy of the same bond's splitting, to the lowest product of a separate search over sites and conformers, which a learned potential proposed and DFT relaxed. No path to that product was calculated. This case's series take this value. In it Cl88 is bonded to F91, F89 and Ge63; F90 is bonded to Ge73. The path's own product is lower, but has reacted further.", "eV": {"r²SCAN+rVV10": -5.17, "HSE06-D3(BJ)": -5.11, "rev-vdW-DF2": -4.81, "RPBE": -4.22}, "agreement": "The slab's 3 methods with dispersion agree on the sign, and span 0.36 eV, or 7% of r²SCAN+rVV10's value. RPBE, without dispersion, has the same sign as r²SCAN+rVV10."}], "states": {"about": "All of these are r²SCAN+rVV10's, unless a key names another method. An atom's number is its place in the cell, and a bonded neighbour is any atom within about 1.3 times the sum of the covalent radii, which at a saddle can be a mere contact. Energies count from the surface before the step, with any arriving gas far away. A slab's gap and edges are those of the whole thin slab at its k-points, surface states and underside included, so they aren't the material's own. Those points omit Γ, so they can overstate even the slab's gap, and serve only to compare states. Where a molecule has no bound empty level, its LUMO is a state of its box. The dipole is the whole cell's, and is positive where its positive end is on top. Bader's charges are left out where their basins were doubtful, and on a slab with covalent bonds between like atoms, where their signs can mislead. Hirshfeld's are on another scale, and are usually several times smaller. ", "in_order": [{"state": "the surface before the step", "is": "a minimum", "bonded_neighbours_Å": {"Ge63": "Ge59 2.48, Ge51 2.48, Ge50 2.48"}, "hirshfeld_charges_e": {"Ge63": -0.06}, "gap_eV": {"r²SCAN+rVV10": 0.59, "HSE06-D3(BJ)": 0.86}, "band_edges_from_the_vacuum_eV": {"r²SCAN+rVV10": {"highest_filled": -4.79, "lowest_empty": -4.2}, "HSE06-D3(BJ)": {"highest_filled": -4.87, "lowest_empty": -4.01}}, "dipole_e_Å": -0.23}, {"state": "the arriving gas", "is": "a molecule of ClF₃", "lengths_Å": {"F90–Cl88": 1.61}, "bonded_neighbours_Å": {"Cl88": "F90 1.61, F89 1.72, F91 1.72", "F90": "Cl88 1.61"}, "hirshfeld_charges_e": {"Cl88": 0.46, "F90": -0.05}, "homo_lumo_gap_eV": {"r²SCAN+rVV10": 3.45, "HSE06-D3(BJ)": 5.15}}, {"state": "the path's start", "is": "no minimum, but the point from which DFT's free relaxation began, as the potential's search placed it", "energy_eV": -0.26, "lengths_Å": {"F90–Cl88": 1.64, "Ge63–F90": 3.84}}, {"state": "the path's end", "is": "a minimum", "energy_eV": -5.75, "lengths_Å": {"F90–Cl88": 3.35, "Ge63–F90": 1.77}, "bonded_neighbours_Å": {"Ge63": "F90 1.77, Ge59 2.43, Ge51 2.43, Ge50 2.44", "Cl88": "F89 1.66", "F90": "Ge63 1.77"}, "hirshfeld_charges_e": {"Ge63": 0.16, "Cl88": 0.09, "F90": -0.25}, "gap_eV": {"r²SCAN+rVV10": 0.54, "HSE06-D3(BJ)": 0.81}, "dipole_e_Å": -0.75, "other_bonds_since_the_reactants": "Ge74–F91 formed, and Cl88–F91 parted"}]}, "structures": {"about": "Positions in Å of the reacting groups and the atoms that hold them, with the vacuum along +z. The minima and saddles are r²SCAN+rVV10's. The slab is periodic in its plane, so two bonded atoms may be printed a cell apart.", "the path's start": "Ge50 2.14 4.01 14.25; Ge51 -1.08 5.87 14.24; Ge59 -1.08 2.15 14.26; Ge63 -0.01 4.02 15.49; Ge74 2.28 8.00 16.25; Cl88 1.43 4.67 18.95; F89 1.24 2.97 18.83; F90 -0.18 4.78 19.25; F91 1.50 6.40 19.09", "the path's end": "Ge50 2.35 4.04 14.22; Ge51 -1.14 6.05 14.21; Ge59 -1.16 1.98 14.18; Ge63 0.00 4.00 14.85; Ge74 2.35 7.96 16.42; Cl88 2.59 5.18 18.28; F89 2.76 3.53 18.12; F90 -0.06 3.97 16.62; F91 2.35 7.62 18.20"}, "notes_on_the_results": {"doubts": ["The (2×2) pattern is a model of the real face's larger c(2×8) reconstruction.", "By the path's end, Cl88–F91 parted too. The search didn't ask for that, and the energies include it."]}, "run_times": ["search for the step's paths with the learned potential PET-MAD and D3(BJ) (91 atoms): 1,335 s on 16 vCPUs (AMD EPYC).", "starts for a second search with the learned potential PET-MAD and D3(BJ) (91 atoms): 258 s on 8 vCPUs (AMD EPYC).", "searches for saddles and their ends with a learned potential, and not DFT (91 atoms): 97 s on one shared H100.", "r²SCAN+rVV10 relaxation in VASP, with the learned potential PET-MAD choosing the steps, 5 runs (87 to 91 atoms): 611 to 5,935 s each on 32 vCPUs (AMD EPYC, Intel Xeon).", "r²SCAN+rVV10 single point in VASP, after a rough start in RPBE, 7 runs (87 to 91 atoms): 2,239 to 8,527 s each on 32 vCPUs (AMD EPYC, Intel Xeon).", "r²SCAN+rVV10 relaxation of a molecule in VASP, with the learned potential PET-MAD choosing the steps (4 atoms): 225 s on 8 vCPUs (Intel Xeon).", "r²SCAN+rVV10 single point of a molecule in VASP, after a rough start in RPBE (4 atoms): 160 s on 8 vCPUs (AMD EPYC).", "r²SCAN+rVV10 search for saddles and their ends in VASP, with the learned potential PET-MAD choosing the steps (91 atoms): 7,950 s on 32 vCPUs (Intel Xeon).", "rev-vdW-DF2 single point in VASP, after a rough start in RPBE, 3 runs (87 to 91 atoms): 770 to 1,085 s each on 32 vCPUs (AMD EPYC, Intel Xeon).", "RPBE single point in VASP, after a rough start in RPBE, 2 runs (91 atoms): 484 to 571 s each on 32 vCPUs (AMD EPYC, Intel Xeon).", "HSE06-D3(BJ) single point in VASP, after a rough start in RPBE, 3 runs (87 to 91 atoms): 1,058 to 9,567 s each on 32 vCPUs (AMD EPYC, Intel Xeon).", "rev-vdW-DF2 single point of a molecule in VASP, after a rough start in RPBE (4 atoms): 90 s on 8 vCPUs (AMD EPYC).", "RPBE single point of a molecule in VASP, after a rough start in RPBE (4 atoms): 54 s on 8 vCPUs (AMD EPYC).", "HSE06-D3(BJ) single point of a molecule in VASP, after a rough start in RPBE (4 atoms): 32 s on 8 vCPUs (AMD EPYC).", "a single point in VASP, with no result as it ran out of memory: 512 s on 16 vCPUs (Intel Xeon).", "RPBE single point in VASP, after a rough start in RPBE (87 atoms): 600 s on 16 vCPUs (AMD EPYC).", "r²SCAN+rVV10 force constants by finite differences in VASP, 2 runs (87 to 91 atoms): 10,116 to 17,282 s each on 32 vCPUs (AMD EPYC).", "r²SCAN+rVV10 force constants by finite differences in VASP (4 atoms): 661 s on 8 vCPUs (AMD EPYC)."]}